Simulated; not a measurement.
{"formula": "CuAuZn2", "space_group": "Pmmn", "property": "electric field gradients and quadrupole couplings", "method": {"name": "r²SCAN", "program": "dft", "known_error": "These runs use's own PAW data, which differ from the ground state's."}, "notes": ["The gradients are for atoms at rest. Vzz is the tensor's principal value of largest size. A coupling is the size of eQVzz/h, for the isotope's tabulated quadrupole moment Q (Stone, IAEA, INDC(NDS)-0833, 2021).", "Spin–orbit coupling is left out, which can move the gradients at and beside Au. In our tests it moved some heavy elements' by next to nothing, and Bi's in Bi₂Se₃ by over half."], "caution": "Some of these results are doubtful; see the notes after them.", "values": {"sites": {"Cu": {"Vzz_1e21_V_per_m2": -1.52, "asymmetry": 0.74, "isotope": "63Cu", "quadrupole_coupling_size_MHz": 8.09, "highest_NQR_line_MHz": 4.4}, "Au": {"Vzz_1e21_V_per_m2": -2.53, "asymmetry": 0.05, "Vzz_axis": "along b (towards a neighbouring Cu)", "isotope": "197Au", "quadrupole_coupling_size_MHz": 33.5, "highest_NQR_line_MHz": 16.7}, "Zn": {"Vzz_1e21_V_per_m2": 0.38, "asymmetry": 0.35, "isotope": "67Zn", "quadrupole_coupling_size_MHz": 1.13, "highest_NQR_line_MHz": 0.33}}}, "structure": {"origin_choice": 2, "cell": {"a": 4.404, "b": 5.594, "c": 4.577}, "sites": [["Cu", "2a", 0.25, 0.25, 0.192], ["Au", "2b", 0.25, 0.75, 0.1836], ["Zn", "4e", 0.25, 0.5007, 0.6869]], "relaxed_in": "r²SCAN", "starting_structure": "a calculated one from the Alexandria database"}, "ground_state": {"method": "r²SCAN", "program": "dft", "energy_above_hull_meV_per_atom": 6, "magnetic_order": "none"}, "notes_on_the_results": {"notes": ["At Au, a coarser mesh of k-points changes the gradient by 9%.", "By Löwdin's projections in the DFT code, Au's d orbitals hold 9.76 electrons, and dxy + dx²−y² − (dxz + dyz)/2 − dz² is 0.00, with z along the axis of Vzz. These counts move charge from anions to cations, so they compare only between sites with like neighbours, and to about 0.03 electron. A positive imbalance makes Vzz more positive, but uneven p orbitals, which aren't counted, often outweigh it.", "The gradient at Au is less sure than the known error says. Those of linear gold(I) were 11 to 38% too small, and those of square-planar gold(III) up to 1.9 mm/s off, most of all where the measured one is near zero.", "At Cu and Zn, a coarser mesh of k-points may change the gradient by up to a quarter, or by 0.04 × 10²¹ V/m² where it is small.", "The remaining notes are on the crystal's structure and ground state.", "The crystal lies 6 meV per atom above another structure of this formula, one from Alexandria in space group I-4m2."]}, "run_times": {"this_property": ["r²SCAN single point with electric field gradients (8 atoms, 3,380 k-points): 3.1 min on 4 vCPUs (Intel Xeon).", "r²SCAN single point with electric field gradients on a coarser k-mesh as a check (8 atoms, 1,600 k-points): 37 s on 4 vCPUs (Intel Xeon).", "r²SCAN single point (8 atoms, 768 k-points): 71 s on 4 vCPUs (Intel Xeon).", "Together these used 20 vCPU-minutes."]}}